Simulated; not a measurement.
{"formula": "Ca2Ru3O8", "space_group": "C2/m", "property": "orbital make-up of the electronic states", "method": {"name": "r²SCAN, with Löwdin's projections of the states", "program": "our DFT code", "known_error": "In our tests on 61 crystals, our DFT code and VASP agreed within 0.05 eV on a centre and 1 point on a share nine times in ten, but another choice of orbitals often changes a share by 10 to 60% of itself, and typically moves a centre by 0.1 eV, or by 0.3 for an early metal's d and 0.7 for a metal's p."}, "notes": ["Our DFT code projects the states on free atoms' orbitals, made orthogonal by Löwdin's method, and our own script averages over energy, so counts and shares are approximate.", "A shell's centre is the mean energy of the middle 80% of its filled states, over all its element's atoms, and its marks are the means around their 10% and 90% points. Its count includes its share of the bonds, so a formally empty shell has one too.", "What a shell has below the lowest energy that is counted, as in the 2s bands of N, O and F, is left out, so its count can be short.", "Energies are from the valence-band top, and states are counted down to −12 eV. A shell may have gaps between its marks, so its centre is a mean and needn't be a level. Weight in a distant band can pull a mark far out, and the centre too.", "The shares of the highest filled and the lowest empty state are means over any states that are degenerate with them. Those within 0.3 eV can differ, since a flatter band nearby can outweigh that state.", "The rest of the states lies in shells that aren't named, such as most elements' outer s, or in no orbital, as between the atoms. Most metals' empty p shells aren't projected on, so their neighbours' counts and shares take in part of that weight.", "The empty d shell of Ca is projected on for the shares, and not for the counts.", "The d shell of Ca is wide enough to take in part of the neighbours' states, so its weight in the filled states can be too high.", "The remaining notes are on the crystal's structure and ground state.", "r²SCAN can choose the wrong magnetic order, or give one to a crystal that really has none."], "caution": "The crystal's structure or ground state is in some doubt; see the notes after the results.", "values": {"filled_shells": {"Ru 4d": {"electrons_per_atom": 5.9, "centre_eV": -3.66, "lower_mark_eV": -6.8, "upper_mark_eV": -0.4}, "O 2p": {"electrons_per_atom": 5.0, "centre_eV": -4.38, "lower_mark_eV": -6.6, "upper_mark_eV": -1.9}}, "shares_within_0.3_eV_of_the_valence_band_top_percent": {"Ru 4d": 71, "O 2p": 25, "Ca 3d": 1, "the rest": 2}, "shares_within_0.3_eV_of_the_conduction_band_bottom_percent": {"Ru 4d": 73, "O 2p": 23, "Ca 3d": 1, "the rest": 2}, "shares_of_the_highest_filled_state_percent": {"Ru 4d": 72, "O 2p": 25, "Ca 3d": 1, "the rest": 1}, "shares_of_the_lowest_empty_state_percent": {"Ru 4d": 74, "O 2p": 22, "Ca 3d": 2, "the rest": 2}}, "structure": {"cell": {"a": 11.111, "b": 6.291, "c": 5.068, "beta": 110.21}, "sites": [["Ca", "4i", 0.2776, 0, 0.8402], ["Ru", "2a", 0, 0, 0], ["Ru", "4h", 0, 0.258, 0.5], ["O", "4i", 0.0982, 0, 0.4168], ["O", "4i", 0.4014, 0, 0.5588], ["O", "8j", 0.1086, 0.2183, 0.9]], "relaxed_in": "r²SCAN", "starting_structure": "a calculated one from the Open Quantum Materials Database"}, "ground_state": {"method": "r²SCAN", "program": "our DFT code", "energy_above_hull_meV_per_atom": 35, "magnetic_order": "antiferromagnetic"}, "notes_on_the_results": {"notes": ["The remaining notes are on the crystal's structure and ground state.", "The crystal's relaxation began in space group P1 with 13 atoms in the primitive cell, and ended within 0.03 Å of the higher symmetry of space group C2/m.", "Without a U, the gap in r²SCAN of a compound with moments on an open d shell can be several times too narrow.", "The ground state leaves out spin–orbit coupling, which is strong on Ru, and can change or remove the moments, and with them the order and any gap."]}, "run_times": {"this_property": ["Our DFT code, r²SCAN single point with density of states, 2 runs (26 atoms, 90 k-points, 648-point k-mesh for the density of states, spin-polarised): 86 to 97 s each on 16 vCPUs (AMD EPYC).", "Of these, the runs added for the analysis of the shells (methods run: r²SCAN) used 23 vCPU-minutes.", "Of these, the runs added for the analysis of the band edges (methods run: r²SCAN) used 26 vCPU-minutes.", "A calculation may also rest on runs that weren't added for it."]}}